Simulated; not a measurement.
{"formula": "CaSc2S4", "space_group": "Pnma", "property": "band gap under pressure", "method": {"name": "r²SCAN, from cells of slightly less and more volume with the shape and atoms relaxed, at 0 K", "program": "dft", "known_error": "In our tests of r²SCAN on nine mostly stiff crystals without moments, the gap's dE/d ln V was on average 1.0 eV from the measured one and its dE/dP 7 meV per GPa, though a soft crystal's error per GPa can be many times that."}, "notes": ["The remaining notes are on the crystal's structure and ground state.", "The gap in r²SCAN is typically 20 to 30% too narrow, by our tests."], "values": {"gap_slope_with_pressure_meV_per_GPa": -35.4, "gap_slope_with_log_volume_eV": 2.71, "least_direct_gap_slope_with_log_volume_eV": 2.71, "hydrostatic_bulk_modulus_GPa": 76.5}, "structure": {"cell": {"a": 11.541, "b": 3.735, "c": 13.491}, "sites": [["Ca", "4c", 0.2399, 0.25, 0.1668], ["Sc", "4c", 0.0574, 0.25, 0.3879], ["Sc", "4c", 0.0857, 0.25, 0.9033], ["S", "4c", 0.0916, 0.25, 0.5748], ["S", "4c", 0.298, 0.25, 0.831], ["S", "4c", 0.3747, 0.25, 0.533], ["S", "4c", 0.4668, 0.25, 0.285]], "relaxed_in": "r²SCAN", "starting_structure": "a measured one from the Crystallography Open Database"}, "ground_state": {"method": "r²SCAN", "program": "dft", "energy_above_hull_meV_per_atom": 0, "band_gap_eV": 1.65, "magnetic_order": "none"}, "notes_on_the_results": {"notes": ["With 2% less and more volume (steps of 0.02 in ln V), and the shape and atoms relaxed, the pressure changes by +1.59 and −1.47 GPa, which is a bulk modulus of 76.5 GPa. Each 1% of volume changes a by 0.43%, b by 0.30% and c by 0.27%.", "The r²SCAN gap changes by −56 meV when squeezed and by +53 meV when stretched, so dE/d ln V is 2.71 eV and dE/dP is −35.4 meV per GPa.", "The gap stays direct, so the least direct gap has nearly the same slope."]}, "run_times": {"this_property": ["r²SCAN relaxation in a fixed cell, 6 runs (28 atoms, 84 k-points): from 30 s (2 steps) to 44 s (5 steps) on 16 vCPUs (AMD EPYC), summing to 3.7 min.", "r²SCAN single point with band energies, 3 runs (28 atoms, 20 k-points, bands at 24 k-points): 11 to 15 s each on 16 vCPUs (AMD EPYC), summing to 40 s.", "Together these used 70 vCPU-minutes."]}}